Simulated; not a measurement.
{"formula": "Hf2FeAl3", "space_group": "R-3m", "property": "magnetic ground state among collinear orders", "method": {"name": "r²SCAN", "program": "dft", "known_error": "On metals of V to Ni other than oxides and halides in our tests, it told rightly whether a magnet has a net moment or is an antiferromagnet in 82 of 96, made strong magnets' net moments 14% too large on average, and gave moments to 13 of 22 that have no magnetic order. Its competing phases and elements may have used one too. Put on one zero, their energies agreed within 0.13 meV per atom in nine of ten, but about one magnetic run in fifty ended in another state."}, "notes": ["The moments are spins alone, and a site's is that within a sphere whose radius is about 0.4 of its atom's shortest bond.", "The values with spin–orbit coupling rest on a further run, with no atom moved and the spins started along c. All the others leave it out.", "The polarisation is averaged over about 0.1 eV.", "Moments that are too large can reverse the polarisation's sign, as they do in iron.", "r²SCAN puts the magnetic metals Cr, Fe and Co too low in energy beside many of their compounds, so one that has been made can seem unstable, most of all where that element is among its competing phases.", "In our tests r²SCAN made most magnetic metals' net moments too large, a few by over half. A weak moment can be several times too large, and even a large one may not be real."], "caution": "Some of these results are doubtful; see the notes after them.", "structure": {"cell": {"a": 5.215, "c": 12.574}, "sites": [["Hf", "6c", 0, 0, 0.373], ["Fe", "3a", 0, 0, 0], ["Al", "9d", 0.5, 0, 0.5]], "relaxed_in": "r²SCAN", "starting_structure": "a calculated one, made by putting other elements into a structure from the Materials Project or the Crystallography Open Database and relaxing it with the learned potential PET-OMat"}, "values": {"magnetic_order": "ferromagnetic", "kind_of_order_is_decided_in_this_method": true, "net_moment_μB_per_formula_unit": 1.84, "magnetisation_T": 0.22, "site_moments_μB": {"Hf": -0.17, "Fe": 2.47}, "spin_polarisation_at_fermi_level_percent": 7, "with_spin_orbit": {"sizes_of_spin_moments_μB": {"Hf": 0.17, "Fe": 2.46}, "net_spin_moment_μB_per_formula_unit": 1.85}, "without_it_on_the_same_k_points": {"sizes_of_spin_moments_μB": {"Hf": 0.17, "Fe": 2.46}, "net_spin_moment_μB_per_formula_unit": 1.84}, "list_of_orders": [{"order": "parallel spins", "energy_meV_per_magnetic_atom": 0}, {"order": "spins opposed in 1/3 of the Fe–Fe pairs at 5.16 Å and 2/3 at 7.34 Å", "energy_meV_per_magnetic_atom": 20}, {"order": "spins opposed in 1/3 of the Fe–Fe pairs at 5.16 Å and all at 7.34 Å", "energy_meV_per_magnetic_atom": 25}, {"order": "spins opposed in 2/3 of the Fe–Fe pairs at 5.16 Å and none at 7.34 Å", "energy_meV_per_magnetic_atom": 40}, {"order": "spins opposed in all of the Fe–Fe pairs at 5.16 Å and all at 7.34 Å", "energy_meV_per_magnetic_atom": 219}]}, "ground_state": {"method": "r²SCAN", "program": "dft", "energy_above_hull_meV_per_atom": 7}, "notes_on_the_results": {"notes": ["By their coarse meshes of k-points, the list's energies can be several meV off.", "The crystal lies 7 meV per atom above another structure of this formula, one from Alexandria in space group P6_3/mmc.", "This is the lowest state found from six collinear starts. The list's distances and energies, per Fe, are from rougher runs with fewer k-points, on the structure relaxed from parallel spins. With the two compared states relaxed and with the full k-points, the best other state of short period (spins opposed in 1/3 of the pairs at 5.16 Å and all at 7.34 Å) lies 23 meV per Fe higher. An order that turns over less often, as with two layers up and two down, or unevenly, as with one spin in four, lies closer to parallel spins, at +21 meV per Fe with the full k-points, but isn't counted as the best other state. The list leaves out the state without moments, which lies at +533."]}}